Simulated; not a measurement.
{"formula": "Sc2MgPt2", "space_group": "Immm", "property": "relaxed structure and formation energy", "method": {"name": "r²SCAN", "program": "our DFT code", "known_error": "On alloys and other crystals with few anions or none in our tests, it missed measured formation enthalpies by 0.05 eV per atom and volumes by 1.5% on average. Its competing phases and elements may have used any of our builds. Put on one zero, their energies agreed within 0.13 meV per atom in nine of ten, but about one magnetic run in fifty ended in another state."}, "notes": ["A learned potential took the relaxation's first steps, and DFT finished it. No distortion of lower symmetry was looked for, except any that an order of spins or orbitals brings, so the crystal may be unstable against one.", "The values with spin–orbit coupling rest on a further run, with no atom moved. All the others leave it out. In our tests on six compounds, our DFT code and VASP differed by 0.01 eV per atom on average in the coupling's effect on the formation energy.", "The hull is built from a list of measured and predicted phases of these elements, in the same method. Most of those were relaxed by a learned potential and then loosely by DFT, which in a few left the potential's cell as it was.", "In our tests the cohesive energies of 22 transition metals missed by 0.4 eV per atom on average, and a compound carries its elements' errors in proportion.", "The states at the Fermi level are averaged over about 0.1 eV.", "The formation energy is relative to hcp Sc (ferromagnetic in r²SCAN, unlike the real metal; the moments lower that metal by about 40 meV per Sc atom), hcp Mg and fcc Pt."], "structure": {"cell": {"a": 4.351, "b": 5.652, "c": 7.653}, "sites": [["Sc", "4i", 0, 0, 0.2998], ["Mg", "2b", 0, 0.5, 0.5], ["Pt", "4g", 0, 0.2666, 0]], "relaxed_in": "r²SCAN", "before_relaxation": {"source": "a calculated one from the Alexandria database", "space_group": "Immm", "cell": {"a": 4.393, "b": 5.667, "c": 7.67}, "sites": [["Sc", "4i", 0, 0, 0.3002], ["Mg", "2b", 0, 0.5, 0.5], ["Pt", "4g", 0, 0.266, 0]]}}, "values": {"formation_energy_eV_per_atom": -1.065, "energy_above_hull_meV_per_atom": 35, "cohesive_energy_eV_per_atom": 5.29, "band_gap_eV": 0.0, "states_at_fermi_level_per_eV_per_atom": 0.78, "unenhanced_sommerfeld_coefficient_mJ_per_K2_per_mol_of_atoms": 1.84, "density_g_per_cm3": 8.9, "volume_Å3_per_atom": 18.82, "magnetic_order": "none", "formation_energy_with_spin_orbit_eV_per_atom": -1.053, "band_gap_with_spin_orbit_eV": 0.0, "states_at_fermi_level_with_spin_orbit_per_eV_per_atom": 0.8, "dimensions_of_bonding": 3, "is_polar": false, "nearest_neighbours_Å": {"Pt–Pt": 2.64, "Mg–Pt": 2.65, "Sc–Pt": 2.74}, "neighbours": {"Sc": "6 Pt (2 at 2.74 and 4 at 2.97 Å), 5 Sc (1 at 3.06 and 4 at 3.65 Å) and 4 Mg (2 at 3.16 and 2 at 3.21 Å)", "Mg": "4 Pt at 2.65 Å and 8 Sc (4 at 3.16 and 4 at 3.21 Å) [distorted icosahedron]", "Pt": "2 Pt at 2.64 and 3.01 Å, 2 Mg at 2.65 Å and 6 Sc (2 at 2.74 and 4 at 2.97 Å)"}, "lowest_mixture_of_other_formulas": [{"formula": "Sc3Mg2Pt3", "space_group": "P6_3/mcm", "share_of_atoms": 0.8, "formation_energy_eV_per_atom": -1.045, "structure_is_from": "Alexandria"}, {"formula": "ScPt", "space_group": "Cmcm", "share_of_atoms": 0.2, "formation_energy_eV_per_atom": -1.32, "structure_is_from": "OQMD"}], "energy_above_that_mixture_meV_per_atom": 35}, "notes_on_the_results": {"notes": ["Another structure of this formula, one from OQMD in space group P4/mbm, lies 15 meV per atom below the crystal. That structure has a formation energy of −1.080 eV per atom and 19.0 Å³ per atom, and is listed with 10 atoms in its primitive cell. On its own mesh of k-points, that structure's gap is zero in r²SCAN.", "The ScPt in the mixture lies 15 meV per atom below a measured form, which is in space group Pm-3m (COD 1523662).", "No lower state came from starting with parallel or opposed spins."]}, "run_times": {"relaxation_and_ground_state": ["The learned potential PET-MAD, first guess at the structure, which DFT may not use (5 atoms): 12 s on 4 vCPUs (AMD EPYC).", "Our DFT code, r²SCAN single point, 9 runs: from 8 s (5 atoms, 384 k-points, light settings) to 28 s (10 atoms, 192 k-points, spin-polarised, light settings) on 4 vCPUs (Intel Xeon), summing to 2.5 min.", "Our DFT code, r²SCAN single point, 2 runs (10 atoms, 192 k-points, spin-polarised, light settings): 8 to 9 s each on 16 vCPUs.", "Our DFT code, r²SCAN relaxation (5 atoms, 576 k-points, 5 steps): 20 s on 4 vCPUs (Intel Xeon).", "Our DFT code, r²SCAN single point with band energies (5 atoms, 576 k-points, bands at 356 k-points): 25 s on 4 vCPUs (Intel Xeon).", "Our DFT code, r²SCAN single point with density of states (5 atoms, 256 k-points, 2,048-point k-mesh for the density of states): 18 s on 4 vCPUs (Intel Xeon).", "Our DFT code, r²SCAN+SOC single point with density of states (5 atoms, 256 k-points, 2,048-point k-mesh for the density of states): 31 s on 16 vCPUs (Intel Xeon).", "Together these used 28 vCPU-minutes."]}}